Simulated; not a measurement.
{"series": "Nb adatoms on Si(100), with different endings", "what_changes": "the surface's ending", "about": "These values are gathered from the members' own records, and the series may have further members that aren't given here. A pair of members is compared in the methods that have both. The methods disagree on it if two put it in opposite orders, each by more than any stated margin, and it's otherwise too close to tell if one is within that margin. Signs are counted likewise. A percentage is null where the mean size is within the margin. Agreement between methods doesn't show that they're right.", "quantities": [{"quantity": "adsorption energy, in eV", "methods_and_checks": ["Plane-wave PAW in the DFT code. Sites and paths were searched on a learned potential that was corrected to each member's first method, and were converged in every semilocal one, while any hybrid's values are single points. An adsorption energy is from the clean slab and the free atom, and is negative where the atom binds. Against 26 measured adsorption energies of metal atoms, nearly all on metals, r²SCAN+rVV10's median error is 26% (0.53 eV; always guessing the measured median gives 15%), and it binds too strongly in 21. That misses our mark of 10%."], "members": [{"member": "Si(100)-(2×1), with one Cl on each dimer atom", "note": "Its own record lists a doubt, and the adatom is only metastable on the surface. A rearranged structure has an adsorption energy of -5.24 eV in r²SCAN+rVV10.", "r²SCAN+rVV10": -3.649, "rev-vdW-DF2": -3.844, "PBEsol": -4.521, "HSE06+D3(BJ)": -3.762}, {"member": "Si(100)-(2×1), with one H on each dimer atom", "note": "Its own record lists a doubt, and the adatom is only metastable on the surface. Its lowest site has opened a bond of the surface's caps.", "r²SCAN+rVV10": -3.397, "rev-vdW-DF2": -3.789, "PBEsol": -4.608, "HSE06+D3(BJ)": -3.535}, {"member": "Si(100)-(2×1), with one OH and one H on each dimer, and every OH on the same side of the row", "note": "Its own record lists a doubt, and the adatom is only metastable on the surface. A rearranged structure has an adsorption energy of -5.86 eV in r²SCAN+rVV10. Its lowest site has opened a bond of the surface's caps.", "r²SCAN+rVV10": -4.406, "rev-vdW-DF2": -4.933, "PBEsol": -5.246, "HSE06+D3(BJ)": -4.401}, {"member": "bare Si(100), with buckled dimers (p(2×2))", "note": "Its own record lists a doubt, and the adatom is only metastable on the surface. A rearranged structure has an adsorption energy of -6.35 eV in r²SCAN+rVV10.", "r²SCAN+rVV10": -5.746, "rev-vdW-DF2": -6.168, "PBEsol": -6.748, "HSE06+D3(BJ)": -5.534}], "agreement": {"margin": 0.02, "all methods": {"on_each_member's_sign": {"agree": 4, "disagree": 0}, "on_each_pair's_order": {"agree": 5, "disagree": 1}}, "rev-vdW-DF2 against r²SCAN+rVV10": {"on_each_member's_sign": {"agree": 4, "disagree": 0}, "on_each_pair's_order": {"agree": 6, "disagree": 0}, "mean_difference": -0.384, "mean_absolute_difference_as_percent_of_the_mean_size": 8.9, "mean_absolute_difference_in_changes_between_members_as_percent_of_their_mean_size": 13.1}, "PBEsol against r²SCAN+rVV10": {"on_each_member's_sign": {"agree": 4, "disagree": 0}, "on_each_pair's_order": {"agree": 5, "disagree": 1}, "mean_difference": -0.981, "mean_absolute_difference_as_percent_of_the_mean_size": 22.8, "mean_absolute_difference_in_changes_between_members_as_percent_of_their_mean_size": 15.9}, "HSE06+D3(BJ) against r²SCAN+rVV10": {"on_each_member's_sign": {"agree": 4, "disagree": 0}, "on_each_pair's_order": {"agree": 6, "disagree": 0}, "mean_difference": -0.0085, "mean_absolute_difference_as_percent_of_the_mean_size": 2.7, "mean_absolute_difference_in_changes_between_members_as_percent_of_their_mean_size": 15.0}}}]}